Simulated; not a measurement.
{"formula": "Mn6AlGe", "space_group": "P4/mmm", "property": "plasma frequency and Fermi velocity", "method": {"name": "r²SCAN", "program": "The DFT code and BoltzTraP2 26.3.1", "known_error": "In our tests on 28 metals, its plasma frequencies missed the measured ones by 13% in the median and were mostly too high, most of all in the magnets Fe and FeSn, at 1.7 and 2.6 times the measured."}, "notes": ["BoltzTraP2 interpolated the bands from 450 irreducible k-points. The sums over the Fermi surface are at 300 K, without spin–orbit coupling. The plasma frequency is Drude's, unscreened. All electrons are taken to have one mean free path λ, which isn't calculated. Correlations that make electrons heavier are left out.", "These are the figures of the magnetic order that is given, and can change much with that order.", "The remaining notes are on the crystal's structure and ground state.", "r²SCAN can give a metal moments that are too large, or that the real one lacks, and can choose the wrong order.", "r²SCAN's large moments on Mn made several metals' volumes over 5% too large in our tests."], "caution": "The crystal's structure or ground state is in some doubt; see the notes after the results.", "structure": {"cell": {"a": 3.797, "c": 7.263}, "sites": [["Mn", "1a", 0, 0, 0], ["Mn", "1d", 0.5, 0.5, 0.5], ["Mn", "4i", 0, 0.5, 0.2487], ["Al", "1b", 0, 0, 0.5], ["Ge", "1c", 0.5, 0.5, 0]], "relaxed_in": "r²SCAN", "starting_structure": "a calculated one from the Open Quantum Materials Database"}, "values": {"plasma_frequency_eV": 3.05, "rms_fermi_velocity_1e5_m_per_s": 3.17, "resistivity_times_mean_free_path_1e-16_ohm_m2": 18.0, "lowest_plasma_frequency_eV": 2.66, "highest_plasma_frequency_eV": 3.23, "resistivity_times_mean_free_path_along_best_axis_1e-16_ohm_m2": 15.6, "resistivity_times_mean_free_path_along_worst_axis_1e-16_ohm_m2": 26.1, "spin_polarisation_of_current_percent": -53}, "ground_state": {"method": "r²SCAN", "program": "dft", "energy_above_hull_meV_per_atom": 0, "magnetic_order": "ferrimagnetic", "kind_of_order_is_decided_in_this_method": null}, "notes_on_the_results": {"notes": ["The plasma frequency is 3.23 eV in the ab plane and 2.66 along c, with a root mean square of 3.05.", "The resistivity times λ is 15.6 × 10⁻¹⁶ Ω m² in the ab plane and 26.1 along c, with a harmonic mean of 18.0.", "The mean plasma frequency is 1.48 eV for the majority spin and 2.67 eV for the minority spin, which add in squares. In these sums the two spins have 0.06 and 0.40 states per eV and atom, with root-mean-square velocities of 4.10 and 2.99 × 10⁵ m/s. With one relaxation time, the current's spin polarisation is 53%, in favour of the minority spin.", "The remaining notes are on the crystal's structure and ground state.", "The crystal's relaxation moved far from the starting structure.", "An antiferromagnet with a longer period may be lower."]}, "run_times": {"this_property": ["r²SCAN single point with band energies, 5 runs (8 atoms, 810 k-points, spin-polarised): from 33 s (bands at 84 k-points) to 67 s (bands at 450 k-points) on 4 vCPUs (Intel Xeon), summing to 4.4 min.", "BoltzTraP2, band interpolation and Boltzmann transport, 3 runs (8 atoms): from 6 s (14 bands, 84 irreducible k-points) to 10 s (16 bands, 450 irreducible k-points) on 4 vCPUs (AMD EPYC), summing to 23 s.", "Together these used 19 vCPU-minutes."]}}